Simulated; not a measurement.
{"formula": "CdSO4", "space_group": "Pmn2_1", "property": "relaxed structure and ground state", "method": {"name": "r²SCAN", "program": "ABINIT 10.8.3", "in_general": "The crystal is relaxed with density functional theory in ABINIT, a plane-wave PAW code, using r²SCAN, a meta-GGA functional, with spin. DFT starts from a learned potential's guess (PET-MAD or PET-OMat) where that lies near the starting structure, and from the starting structure too where the guess goes far. A few collinear magnetic orders are tried wherever a moment survives, and the relaxation keeps the starting symmetry unless such an order lowers it. All this is at 0 K, for perfectly ordered crystals, without zero-point energy, spin–orbit coupling, a Hubbard U or long-range dispersion forces. ABINIT's PAW files are the JTH set, which was made with PBE.", "caveats": ["With this program's PAW files, the formation energies of some oxides, nitrides and fluorides lay 0.04 to 0.07 eV per atom from another program's in tests.", "This is the usual orthorhombic CdSO₄. We have no sound structure of the trigonal form that has also been reported."]}, "values": {"volume_Å3_per_atom": 12.24, "density_g_per_cm3": 4.71, "formation_energy_eV_per_atom": -1.507, "band_gap_eV": 3.99, "least_direct_gap_eV": 4.29, "magnetic_order": "none"}, "structure": {"cell": {"a": 6.579, "b": 4.71, "c": 4.741}, "sites": [["Cd", "2a", 0, 0.1398, 0], ["S", "2a", 0, 0.6662, 0.4782], ["O", "2a", 0, 0.3595, 0.4186], ["O", "2a", 0, 0.701, 0.7879], ["O", "4b", 0.1795, 0.8067, 0.3481]], "relaxed_in": "r²SCAN", "starting_structure": "a measured one from the Crystallography Open Database", "before_relaxation": {"space_group": "Pmn2_1", "cell": {"a": 6.558, "b": 4.698, "c": 4.719}, "sites": [["Cd", "2a", 0, 0.1416, 0], ["S", "2a", 0, 0.6657, 0.4806], ["O", "2a", 0, 0.36, 0.4203], ["O", "2a", 0, 0.7009, 0.7921], ["O", "4b", 0.1798, 0.8052, 0.3513]]}}, "measured": ["Measured at an unlisted temperature: a = 6.558 Å, b = 4.698 Å and c = 4.719 Å (Zeitschrift für Kristallographie 153, 121, 1980; COD 8103529). The relaxed volume is 1.1% larger. In the measured cell, the relaxed fractional coordinates put every atom within 0.02 Å of its measured place."], "notes_on_the_results": {"notes": ["Relaxed CdSO₄: space group Pmn2_1, 12 atoms in the primitive cell, 12.24 Å³ per atom, 4.71 g/cm³", "Neighbours: Cd has 8 O at 2.24 to 2.94 Å. S has 4 O (1 at 1.47, 1 at 1.48 and 2 at 1.49 Å). O1 has 1 S at 1.47 Å and 2 Cd at 2.24 and 2.94 Å. O2 has 1 S at 1.48 Å and 2 Cd at 2.30 and 2.83 Å. O3 has 1 S at 1.49 Å and 2 Cd at 2.24 and 2.56 Å. The shortest Cd–S distance is 3.18 Å.", "Formation energy: −1.507 eV per atom, from hcp Cd (space group P6_3/mmc), orthorhombic S₈ (space group Fddd) and O₂ molecules.", "Magnetism: no moments survive from a start with parallel spins.", "Band gap (r²SCAN): 3.99 eV, indirect, from the zone-boundary point k = (0, 0.5, 0) to Γ. The least direct gap is 4.29 eV, at Γ. Here k is in the reciprocal axes of the conventional cell."]}, "run_times": {"this_calculation": ["ABINIT, r²SCAN single point, 2 runs (12 atoms): 99 s (36 k-points, spin-polarised, light settings) and 1.8 min (150 k-points) on 16 vCPUs (Intel Xeon).", "The learned potential PET-OMat, finite-difference Hessian to precondition DFT's relaxation (12 atoms): 10 s on 4 vCPUs (Intel Xeon).", "ABINIT, r²SCAN relaxation (12 atoms, 36 k-points, 3 steps): 2.5 min on 16 vCPUs (Intel Xeon).", "ABINIT, r²SCAN single point with band energies (12 atoms, 72 k-points, bands at 125 k-points): 2.7 min on 16 vCPUs (Intel Xeon).", "Together these used 2.3 vCPU-hours."]}}